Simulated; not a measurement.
{"formula": "RbF", "space_group": "Fm-3m", "property": "relaxed structure and ground state", "method": {"name": "LDA", "program": "dft", "in_general": "The crystal is relaxed with density functional theory in a plane-wave PAW code, using LDA, the local density approximation, with spin. DFT starts from a learned potential's guess (PET-MAD or PET-OMat) where that lies near the starting structure, and from the starting structure too where the guess goes far. A few collinear magnetic orders are tried wherever a moment survives, and the relaxation keeps the starting symmetry unless such an order lowers it. All this is at 0 K, for perfectly ordered crystals, without zero-point energy, spin–orbit coupling, a Hubbard U or long-range dispersion forces.", "caveats": ["Its PAW files were made for PBE, and in tests two programs' LDA formation energies typically differed by 0.01 eV per atom, and by 0.02 in oxides."]}, "values": {"volume_Å3_per_atom": 20.39, "density_g_per_cm3": 4.25, "formation_energy_eV_per_atom": -2.852, "band_gap_eV": 5.68, "least_direct_gap_eV": 5.92, "magnetic_order": "none"}, "structure": {"cell": {"a": 5.464}, "sites": [["Rb", "4a", 0, 0, 0], ["F", "4b", 0.5, 0.5, 0.5]], "relaxed_in": "LDA", "starting_structure": "a measured one from the Crystallography Open Database", "before_relaxation": {"space_group": "Fm-3m", "cell": {"a": 5.64}, "sites": [["Rb", "4a", 0, 0, 0], ["F", "4b", 0.5, 0.5, 0.5]]}}, "measured": ["Measured at an unlisted temperature: a = 5.640 Å (Wyckoff, Crystal Structures, volume 1, 1963; COD 9008708). The relaxed volume is 9.1% smaller."], "notes_on_the_results": {"notes": ["Relaxed RbF: space group Fm-3m, 2 atoms in the primitive cell, 20.39 Å³ per atom, 4.25 g/cm³", "Neighbours: Rb has 6 F at 2.73 Å [RbF₆ octahedron]. F has 6 Rb at 2.73 Å. The shortest Rb–Rb distance is 3.86 Å.", "Formation energy: −2.852 eV per atom, from bcc Rb (space group Im-3m) and F₂ molecules.", "Magnetism: no moments survive from a start with parallel spins.", "Band gap (LDA): 5.68 eV, indirect, from X to Γ. The least direct gap is 5.92 eV, at Γ."]}, "run_times": {"this_calculation": ["LDA single point, 2 runs (2 atoms): 1 s (6×6×6 k-mesh, spin-polarised) and 1 s (1,024 k-points) on 4 vCPUs (Intel Xeon).", "LDA relaxation (2 atoms, 6×6×6 k-mesh, 5 steps): 2 s on 4 vCPUs (Intel Xeon).", "LDA single point with band energies, 2 runs (2 atoms, 6×6×6 k-mesh): 1 s (bands at 68 k-points) and 1 s (bands at 12 k-points) on 4 vCPUs (Intel Xeon).", "Together these used 24 vCPU-seconds."]}}